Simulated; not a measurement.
{"formula": "CdMoO2(PO4)", "space_group": "P2_1/c", "property": "magnetic ground state among collinear orders", "method": {"name": "r²SCAN+U (U = 2.7 eV on Mo)", "program": "dft", "known_error": "On oxides and halides with a U in our tests, it told rightly whether a magnet has a net moment or is an antiferromagnet in 158 of 184, missed measured ordered moments by 0.3 μB on average, and gave an order to 10 of 11 that really have none. Its competing phases and elements may have used one too. Put on one zero, their energies agreed within 0.13 meV per atom in nine of ten, but about one magnetic run in fifty ended in another state."}, "notes": ["The moments are spins alone, and a site's is that within a sphere whose radius is about 0.4 of its atom's shortest bond. That holds only a third to three quarters of a 4d or 5d ion's spin.", "A label such as O3 counts that element's sites, in the structure's order.", "The gap in r²SCAN+U may be too narrow, but a U on Mo or W can also open a gap in a crystal that is really a metal.", "A U can give moments to a compound with one d electron that really has none, as it does the metal SrVO₃, and VO₂, whose ions really pair."], "caution": "Some of these results are doubtful; see the notes after them.", "values": {"magnetic_order": "antiferromagnetic", "kind_of_order_is_decided_in_this_method": true, "net_moment_μB_per_formula_unit": 0.0, "site_moments_μB": {"Mo": [0.45, -0.45], "O3": [0.08, -0.08], "O5": [0.04, -0.04]}, "list_of_orders": [{"order": "the ground state's order (spins opposed in none of the Mo–Mo pairs at 3.04 Å, none at 4.91 Å and all at 5.36 Å)", "energy_meV_per_magnetic_atom": -0.7}, {"order": "spins opposed in none of the Mo–Mo pairs at 3.04 Å, none at 4.91 Å and half at 5.36 Å", "energy_meV_per_magnetic_atom": -0.3}, {"order": "spins opposed in none of the Mo–Mo pairs at 3.04 Å, all at 4.91 Å and all at 5.36 Å", "energy_meV_per_magnetic_atom": -0.3}, {"order": "parallel spins", "energy_meV_per_magnetic_atom": 0}, {"order": "spins opposed in all of the Mo–Mo pairs at 3.04 Å, all at 4.91 Å and all at 5.36 Å", "energy_meV_per_magnetic_atom": 13.1}]}, "structure": {"cell": {"a": 4.907, "b": 8.565, "c": 11.643, "beta": 108.97}, "sites": [["Cd", "4e", 0.1751, 0.1711, 0.0771], ["Mo", "4e", 0.4929, 0.0921, 0.3877], ["P", "4e", 0.1827, 0.056, 0.7906], ["O", "4e", 0.0894, 0.5167, 0.8123], ["O", "4e", 0.1594, 0.0169, 0.9152], ["O", "4e", 0.2233, 0.717, 0.0621], ["O", "4e", 0.2392, 0.2315, 0.7761], ["O", "4e", 0.3732, 0.1081, 0.5359], ["O", "4e", 0.4447, 0.5378, 0.2771]], "relaxed_in": "r²SCAN+U (U = 2.7 eV on Mo)", "starting_structure": "a calculated one from the Materials Project"}, "ground_state": {"method": "r²SCAN+U", "program": "dft", "energy_above_hull_meV_per_atom": 0}, "notes_on_the_results": {"notes": ["By their coarse meshes of k-points, the list's energies can be several meV off.", "Spins are parallel out to 5.06 Å, and opposed in all of the Mo–Mo pairs at 5.36 Å and in none at 6.40 Å. The spins form (001) layers 2.5 to 3.0 Å apart, two up and two down.", "This is the lowest state found from 16 collinear starts. The list's distances and energies, per Mo, are from rougher runs with fewer k-points, on the structure relaxed from parallel spins. With the full k-points, and relaxed only where that promised a gain, this state lies 0.7 meV per Mo below parallel spins. Relaxing this order promised next to no gain, so its structure is the one to which the parallel start relaxed. The list leaves out further states, from 0.0 up.", "The electrons with a U may settle in several states, and this is the lowest that a search found in this cell.", "A U works against bonds between atoms of Mo or W, and favours moments in their place. In our tests the U stretched the Mo–Mo pairs of four halides 0.6 to 0.7 Å beyond their measured lengths, which r²SCAN alone missed by 0.2 to 0.3. It stretched two other crystals' by 0.2, and left several as they were. In this crystal, atoms of Mo or W have moments, and their polyhedra share edges or faces. Not all such neighbours really bond. But if these do, their moments, their couplings and the gap may be false, and a form with shorter bonds may be more stable. An oxide may also seem much more stable than it is: of 36 with such moments, the U lowered the energy above the hull in 28, and by over 100 meV per atom in 11."]}}